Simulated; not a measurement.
{"formula": "LaAl", "space_group": "Cmcm", "property": "surface energy and work function", "of": {"face": "(0 0 1)", "terminations": ["La2Al, with Al at 1.44 Å beneath it as cut", "Al, with La2Al at 1.44 Å beneath it as cut"]}, "method": {"name": "r²SCAN on a slab", "program": "dft", "known_error": "In our r²SCAN tests, work functions were 0.2 eV too low on average and up to 0.7 (37 faces of 16 crystals), and five elements' mean surface energies within 21% of measurement; compounds' are untested."}, "notes": ["The surface stress is rough: in our test on one face of a metal, it went from 0.8 to 1.9 N/m with the mesh and the thickness.", "The slab's two sides differ, so its energy and stress are their means, and any pair of numbers is in the order of the terminations.", "The slab is bare and stoichiometric. A learned potential (PET-OMat) chose its cut and starting positions, from which r²SCAN relaxed it, with its middle held. A reconstruction may have been missed, and no other thickness was tried."], "caution": "Some of these results are doubtful; see the notes after them.", "structure": {"cell": {"a": 9.473, "b": 7.793, "c": 5.756}, "sites": [["La", "8g", 0.1769, 0.3374, 0.25], ["Al", "4a", 0, 0, 0], ["Al", "4c", 0, 0.6989, 0.25]], "relaxed_in": "r²SCAN", "starting_structure": "a calculated one from the Materials Project", "slab": {"atoms": 24, "thickness_A": 17.3, "surface_cell": {"a": 6.13, "b": 6.13, "gamma": 101.1}}}, "values": {"mean_surface_energy_J_per_m2": 1.04, "work_function_eV": [2.99, 3.8], "mean_tensile_surface_stress_averaged_over_directions_N_per_m": 0.6, "outer_atoms_move_out_from_slab_middle_A": [{"La": -0.08, "Al": -0.1}, {"Al": -0.31}]}, "ground_state": {"method": "r²SCAN", "program": "dft", "energy_above_hull_meV_per_atom": 0, "magnetic_order": "none"}, "notes_on_the_results": {"notes": ["Those differ slightly, which adds to the error of any difference between the runs, and can by itself fail a check.", "The cut breaks 21.7 La–Al (3.34 to 3.61 Å), 10.8 La–La (3.47 to 3.84 Å) and 5.4 Al–Al (2.75 to 2.88 Å) bonds per nm², for the two new faces together.", "Another cut of this face gives 1.02 J/m²."]}, "run_times": {"this_property": ["The learned potential PET-OMat, first guess at the structure, which DFT may not use (8 atoms): 9 s on 4 vCPUs (Intel Xeon).", "The learned potential PET-OMat, screening and relaxations of candidate slabs, 3 runs (at most 112 atoms): from 37 s (1 face) to 2.8 min (13 faces) on 16 vCPUs (AMD EPYC), summing to 4.5 min.", "r²SCAN relaxation in a fixed cell (24 atoms, 35 k-points, cell with vacuum, 6 steps): 51 s on 4 vCPUs (AMD EPYC 9R45).", "r²SCAN relaxation in a fixed cell, 4 runs (cell with vacuum): from 29 s (24 atoms, 36 k-points, 5 steps) to 2.7 min (48 atoms, 25 k-points, 6 steps) on 16 vCPUs, summing to 5.1 min.", "r²SCAN single point (24 atoms, 70 k-points, cell with vacuum): 2.4 min on 4 vCPUs (Intel Xeon).", "r²SCAN single point, 2 runs: 45 s (8 atoms, 980 k-points) and 4.4 min (48 atoms, 42 k-points, cell with vacuum) on 4 vCPUs (Intel Xeon).", "r²SCAN single point, 7 runs: from 9 s (8 atoms, 972 k-points) to 1.8 min (24 atoms, 90 k-points, cell with vacuum) on 16 vCPUs, summing to 5.3 min.", "Together these used 4.5 vCPU-hours.", "These runs were for 5 cuts of its faces together."]}}